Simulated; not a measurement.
{"formula": "Ba2Pt4GaGe3", "space_group": "P-4m2", "property": "Bader charges", "method": {"name": "r²SCAN, with Bader's analysis of the density", "program": "our DFT code", "known_error": "In our tests on over 100 crystals, our DFT code's and VASP's mean charges of an element differed by 0.01 e in the median, and by about 0.3 e at most, in perchlorates, where our DFT code's match a calculation with all the electrons."}, "notes": ["Sites are numbered by element in the order of the structure's list, and are given only where an element's atoms differ by 0.05 e or more.", "A Bader charge is not an oxidation state: in a salt it's usually smaller, and in an alloy it also counts how the atoms share the space.", "Our own script averages the atoms' charges, and gives any maximum of the density on a bond between two like atoms of a non-metal or metalloid to those atoms.", "Electrons between the atoms, as in an electride, count as an atom's unless the density has a maximum there.", "The values leave out spin–orbit coupling."], "structure": {"cell": {"a": 4.516, "c": 10.266}, "sites": [["Ba", "2g", 0, 0.5, 0.2524], ["Pt", "1a", 0, 0, 0], ["Pt", "1b", 0.5, 0.5, 0], ["Pt", "2g", 0, 0.5, 0.6215], ["Ga", "1c", 0.5, 0.5, 0.5], ["Ge", "1d", 0, 0, 0.5], ["Ge", "2g", 0, 0.5, 0.8807]], "relaxed_in": "r²SCAN", "starting_structure": "a calculated one from the Alexandria database"}, "values": {"mean_charges_e": {"Ba": 1.3, "Pt": -1.0, "Ga": 0.53, "Ge": 0.29}, "charges_of_unlike_sites_e": {"Pt1": -0.81, "Pt2": -0.82, "Pt3": -1.18, "Ge1": 0.24, "Ge2": 0.31}, "mean_basin_volumes_Å3": {"Ba": 23.6, "Pt": 24.2, "Ga": 14.8, "Ge": 16.8}}, "ground_state": {"method": "r²SCAN", "program": "our DFT code", "energy_above_hull_meV_per_atom": 52, "magnetic_order": "none"}, "run_times": {"this_property": ["Our DFT code, r²SCAN single point with Bader charges (10 atoms, 432 k-points): 48 s on 4 vCPUs (AMD EPYC)."]}}